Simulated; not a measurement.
{"formula": "MgGa2Te4", "space_group": "P-42m", "property": "effective masses", "method": {"name": "r²SCAN+rVV10 without spin–orbit coupling or phonons, as the bare bands' conductivity masses, averaged over each edge's carriers at 300 K", "program": "The DFT code and BoltzTraP2 26.3.1", "known_error": "In our tests against HSE06 with spin–orbit coupling, r²SCAN's mean masses were 8% off for the electrons of 12 semiconductors and 13% off for the holes of nine, which were mostly too light."}, "notes": ["A carrier's mass is the harmonic mean over directions.", "The distance to the next band is the least at one k-point, among the states within 0.1 eV of the edge.", "Spin–orbit coupling on its heavy atoms can change the masses markedly.", "Coordinates of k are in the reciprocal axes of the conventional cell.", "The remaining notes are on the crystal's structure and ground state.", "Without spin–orbit coupling, a narrow gap in r²SCAN+rVV10 of a compound of Sb, Te, Hg or Tl can be too wide as well as too narrow.", "With spin–orbit coupling a gap in r²SCAN+rVV10 is usually too narrow, so it needn't be nearer the real one than the gap without."], "caution": "Some of these results are doubtful; see the notes after them.", "values": {"electron_mass_mₑ": 0.19, "electron_masses_by_direction_mₑ": {"in the ab plane": 0.19, "along c": 0.21}, "electron_density_of_states_mass_mₑ": 0.21, "effective_density_of_conduction_states_at_300_K_per_cm3": 2.4e+18, "conduction_bottom_at": "Γ", "distance_to_the_next_conduction_band_eV": 0.0, "hole_mass_mₑ": 0.72, "hole_masses_by_direction_mₑ": {"in the ab plane": 0.62, "along c": 1.1}, "hole_density_of_states_mass_mₑ": 3.0, "effective_density_of_valence_states_at_300_K_per_cm3": 1.3e+20, "valence_top_at": "near k = (0.2, 0.2, 0)", "distance_to_the_next_valence_band_eV": 0.0}, "structure": {"cell": {"a": 5.962, "c": 6.263}, "sites": [["Mg", "1a", 0, 0, 0], ["Ga", "2f", 0.5, 0, 0.5], ["Te", "4n", 0.2722, 0.2722, 0.2463]], "relaxed_in": "r²SCAN+rVV10", "starting_structure": "a calculated one from the Alexandria database"}, "ground_state": {"method": "r²SCAN+rVV10", "program": "dft", "energy_above_hull_meV_per_atom": 20, "magnetic_order": "none"}, "notes_on_the_results": {"notes": ["With spin–orbit coupling the valence top is at Γ, so the holes' masses may differ from these.", "The remaining notes are on the crystal's structure and ground state.", "The crystal lies 20 meV per atom above another structure of this formula, one built by analogy with a form of ZnGa₂Te₄, in space group I-4."]}, "run_times": {"this_property": ["r²SCAN+rVV10 single point with band energies, 2 runs (7 atoms, 48 k-points): 8 s (bands at 1 k-point) and 14 s (bands at 36 k-points) on 4 vCPUs (AMD EPYC).", "r²SCAN+rVV10 single point with band energies, 5 runs (7 atoms, 48 k-points): from 15 s (bands at 174 k-points) to 22 s (bands at 320 k-points) on 16 vCPUs, summing to 89 s.", "BoltzTraP2, band interpolation and Boltzmann transport (7 atoms, 5 bands, 681 irreducible k-points): 15 s on 4 vCPUs (Intel Xeon).", "Together these used 26 vCPU-minutes."]}}